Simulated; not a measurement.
{"formula": "Ni3AlSi", "space_group": "C2/m", "property": "plasma frequency and Fermi velocity", "method": {"name": "r²SCAN", "program": "The DFT code and BoltzTraP2 26.3.1", "known_error": "In our tests on 28 metals, its plasma frequencies missed the measured ones by 13% in the median and were mostly too high, most of all in the magnets Fe and FeSn, at 1.7 and 2.6 times the measured."}, "notes": ["BoltzTraP2 interpolated the bands from 1403 irreducible k-points. The sums over the Fermi surface are at 300 K, without spin–orbit coupling. The plasma frequency is Drude's, unscreened. All electrons are taken to have one mean free path λ, which isn't calculated. Correlations that make electrons heavier are left out."], "structure": {"cell": {"a": 12.879, "b": 3.774, "c": 4.892, "beta": 111.56}, "sites": [["Ni", "2a", 0, 0, 0], ["Ni", "2c", 0, 0, 0.5], ["Ni", "4i", 0.2114, 0, 0.1371], ["Ni", "4i", 0.3819, 0, 0.6378], ["Al", "4i", 0.4121, 0, 0.1609], ["Si", "4i", 0.194, 0, 0.619]], "relaxed_in": "r²SCAN", "starting_structure": "a calculated one from the Alexandria database"}, "values": {"plasma_frequency_eV": 4.54, "rms_fermi_velocity_1e5_m_per_s": 4.56, "resistivity_times_mean_free_path_1e-16_ohm_m2": 11.6, "lowest_plasma_frequency_eV": 3.92, "highest_plasma_frequency_eV": 5.14, "resistivity_times_mean_free_path_along_best_axis_1e-16_ohm_m2": 9.35, "resistivity_times_mean_free_path_along_worst_axis_1e-16_ohm_m2": 15.9}, "ground_state": {"method": "r²SCAN", "program": "dft", "energy_above_hull_meV_per_atom": 45, "magnetic_order": "none"}, "notes_on_the_results": {"notes": ["The plasma frequency is 5.14 eV along b, 4.47 at 11° from [10−1] and 3.92 at 29° from the normal to the ab plane, with a root mean square of 4.54. On their own k-mesh, these sums have 0.42 states per eV and atom at the Fermi level.", "The resistivity times λ is 9.35 × 10⁻¹⁶ Ω m² along b, 11.3 at 15° from [10−1] and 15.9 at 32° from the normal to the ab plane, with a harmonic mean of 11.6."]}, "run_times": {"this_property": ["r²SCAN single point with band energies, 6 runs (10 atoms, 384 k-points): from 11 s (bands at 524 k-points) to 17 s (bands at 702 k-points) on 16 vCPUs (AMD EPYC), summing to 82 s.", "BoltzTraP2, band interpolation and Boltzmann transport, 3 runs (10 atoms, 6 bands): from 7 s (524 irreducible k-points) to 15 s (1,403 irreducible k-points) on 4 vCPUs (AMD EPYC), summing to 30 s.", "Together these used 24 vCPU-minutes."]}}